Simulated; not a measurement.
{"material": "amorphous Al₄₄Si₂₆B₁₈Mg₁₂ oxynitride with 8% N", "nominal_atomic_percent": {"Al": 17.53, "B": 7.17, "Mg": 4.78, "N": 4.81, "O": 55.34, "Si": 10.36}, "how_its_cells_were_made": "The learned potential PET-MAD-S 1.6 cooled 6 melts of about 100 atoms (starting temperature 4000 to 4400 K) at 110 to 120 K/ps, with its pressure corrected to DFT's, to 45% of their starting temperature, and then to 300 K in a few ps. VASP, in r²SCAN+rVV10 without spin, then relaxed each glass's atoms and volume at 0 K. Springs kept the hot anions from pairing. So fast a quench leaves more disorder than a real glass has, and the composition may really crystallise or unmix.", "caution": "Some of these results are doubtful; see the notes after them.", "cells": 6, "density": {"method": "The volume that VASP's r²SCAN+rVV10 gave after the learned potential's quench.", "known_error": "It was 4% from the measured density (root mean square) in 45 oxide glasses and dense films.", "g_per_cm3": 2.69}, "thermal_conductivity": {"method": "Calculated by the harmonic theory of Allen and Feldman, in r²SCAN+rVV10 without spin, by our plane-wave PAW DFT code. That relaxed each cell's atoms again at its volume, to 0.003 eV/Å, and found its force constants by perturbation theory, at 500 eV and Γ. They were interpolated to 4×4×4 wavevectors, with the long-ranged forces of the Born charges. A mode's diffusivity sums its couplings to the others by the heat flux, and we gave that sum's delta function a Gaussian's standard deviation of 1.5 to 1.6 meV, which is four spacings of the lower half of the modes. The modes have Bose–Einstein statistics, and the structure is frozen at every temperature. Anharmonicity, the long free paths of sound waves, any electrons' heat and a film's interfaces are left out.", "known_error": "It usually reads low, and it failed its check on films. For about 55 bulk oxide glasses at room temperature, it gave a median 0.8 of the measured value, and 0.65 to 1.1 for eight in ten. About a quarter of those were measured as diffusivities, which we multiplied by our own heat capacities. For 19 oxide and nitride films the median was 0.8 too, but that range was 0.5 to 1.6, and it predicted the changes between one laboratory's films no better than assuming none. In–Zn and In–Ga–Zn oxides read 0.45 to 0.75, and no oxide of Hf or Zr could be checked. Other temperatures are nearly unchecked, and the cold values can be much lower still, as Si₃N₄'s was at 100 K.", "numerical_tests": "In tests on three to fourteen oxide cells each, other k-points, a higher cutoff or HSE06 moved the value at 300 K by under 2%. Twice the atoms moved Al₂O₃'s by 2%, and SiO₂'s by −1 ± 8%. VASP's force constants, with our own sum, agreed within 3% in two cells.", "at_300_k_w_per_m_k": 1.08, "its_standard_error_over_the_cells": 0.03, "by_cell_at_300_k_w_per_m_k": {"1": 1.11, "2": 1.03, "3": 1.09, "4": 1.15, "5": 1.11, "6": 0.975}, "thermal_diffusivity_at_300_k_mm2_per_s": 0.503, "by_temperature_w_per_m_k": {"100 K": 0.48, "150 K": 0.708, "200 K": 0.873, "250 K": 0.992, "300 K": 1.08, "400 K": 1.19, "500 K": 1.26, "600 K": 1.3}}, "minimum_thermal_conductivity": {"method": "Cahill and Pohl's formula, for comparison, with the speeds of sound from Voigt's averages of VASP's r²SCAN+rVV10 elastic constants. For those a learned potential proposed how the ions follow a strain.", "known_error": "For about 75 oxides and nitrides, the value at 300 K was a median 1.0 times the measured one, and 0.7 to 1.6 for eight in ten. Such cells' Young's moduli average about a fifth under the measured ones, so the speeds are probably a tenth low.", "longitudinal_and_transverse_speeds_km_per_s": [6.92, 3.85], "at_300_k_w_per_m_k": 1.3, "at_high_temperature_w_per_m_k": 1.6}, "thermodynamics": {"method": "Our harmonic sums over the same r²SCAN+rVV10 modes of our DFT code, at constant volume.", "known_error": "They weren't checked against measurements. They leave out anharmonicity, expansion, the glass transition and the configurational entropy.", "heat_capacity_j_per_g_k": {"100 K": 0.258, "150 K": 0.427, "200 K": 0.573, "250 K": 0.695, "300 K": 0.795, "400 K": 0.943, "500 K": 1.04, "600 K": 1.1}, "vibrational_entropy_at_300_k_j_per_k_and_mole_of_atoms": 13.5, "zero_point_energy_mev_per_atom": 101.0}, "vibrations": {"method": "Our sums over the same harmonic r²SCAN+rVV10 modes and Allen–Feldman diffusivities of our DFT code, with the cells pooled. A participation ratio is 1 where all atoms share a mode's energy equally.", "known_error": "They weren't checked against measurements. In four cells of various glasses, VASP's wavenumbers agreed within about 5 cm⁻¹ (root mean square). So small a cell describes the lowest band poorly, and overstates a localised mode's participation ratio.", "columns": ["per cent of the modes", "their mean diffusivity in mm²/s", "per cent of the conductivity at 300 K", "their mean participation ratio at Γ", "per cent of the infrared intensity at Γ, by the Born charges of every cell"], "by_wavenumber_per_cm": {"0 to 100": [3.7, 1.034, 12.4, 0.42, 0.3], "100 to 200": [11.9, 0.684, 25.3, 0.46, 1.4], "200 to 300": [13.4, 0.595, 23.1, 0.47, 3.4], "300 to 400": [12.7, 0.499, 16.5, 0.45, 6.1], "400 to 500": [10.7, 0.408, 9.9, 0.44, 8.6], "500 to 600": [9.2, 0.314, 5.4, 0.38, 7.2], "600 to 700": [8.8, 0.249, 3.4, 0.31, 10.9], "700 to 800": [7.5, 0.208, 2.0, 0.25, 9.4], "800 to 900": [5.6, 0.151, 0.8, 0.14, 11.7], "900 to 1000": [4.8, 0.14, 0.5, 0.12, 8.3], "1000 to 1100": [5.2, 0.139, 0.4, 0.11, 11.2], "1100 to 1200": [2.5, 0.152, 0.2, 0.07, 6.2], "1200 to 1300": [1.4, 0.118, 0.0, 0.05, 4.5], "1300 to 1400": [1.0, 0.074, 0.0, 0.04, 3.8], "1400 to 1500": [1.1, 0.098, 0.0, 0.03, 4.4], "1500 to 1600": [0.3, 0.115, 0.0, 0.02, 2.0], "1800 to 1900": [0.1, 0.01, 0.0, 0.02, 0.6]}}, "dielectric_response": {"method": "Perturbation theory in r²SCAN+rVV10 by our DFT code, on a shifted 2×2×2 mesh, with the ions' part from the harmonic modes at Γ. One soft mode can dominate that part in a cell, so these are medians over every cell.", "known_error": "These weren't themselves checked against measurements. In 356 oxide cells both constants were a median 2% above those of a method in VASP, whose static constant erred by about 25% against measured oxides. That one was 1.6 to 1.8 times too high for five of nine films with much La or Zr, and only 0.4 to 0.6 of the four highest measured constants, those of Nb₂O₅, SrTa₂O₆, LaLuO₃ and a bismuth borate.", "electronic_dielectric_constant": 2.63, "static_dielectric_constant": 6.79, "mean_born_charges_e": {"Al": 2.75, "B": 2.06, "Mg": 2.07, "N": -1.99, "O": -1.73, "Si": 3.15}}, "notes_on_the_results": {"caution": ["In these cells, as last relaxed in r²SCAN+rVV10 by our DFT code, boron has only two neighbours within 2 Å at 2 of 43 sites. The learned potential's fast quench often leaves such atoms, which a real glass needn't have. In r²SCAN+rVV10, cells with them typically have a harmonic mode at 1,800 to 2,100 cm⁻¹, which cells without them lack."]}, "run_times": ["r²SCAN+rVV10 relaxation, perturbation theory with a field and Allen–Feldman sums in our DFT code, 6 runs (98 to 103 atoms): 342 to 403 s each on 16 vCPUs (AMD EPYC)."]}